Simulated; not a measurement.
{"formula": "YCoO3", "space_group": "Pnma", "property": "point defect", "of": {"defect": "interstitial H"}, "method": {"name": "HSE06 supercell at one k-point, with the atoms held where r²SCAN left them after a search in PBEsol, and corrected for its size", "program": "VASP 6.6.1, with our DFT code for the band gap and the permittivities, and pydefect 0.10.1 for the correction"}, "notes": ["Charges from +1 to −1 were calculated, in a supercell of 80 atoms whose images lie 10.3 Å apart. There, at one mean-value k-point, away from Γ, VASP relaxed 13 defect structures with PBEsol, and then, with r²SCAN, the best at each charge that the defect held. A relaxation stops, often at its first step in the second functional, once it is predicted to gain under 4 meV more in the first or 8 meV in the second, and that gain is counted. One that runs out of steps may have up to 50 meV left. The size correction (after Kumagai and Oba) uses a static permittivity of 16.7 to 17.5 by axis.", "This method has missed carriers that trap themselves on low-spin Co in its oxides, so it may miss one on Co here, and a level near a band edge may in truth be deeper.", "Only its likeliest places were calculated, so a lower one may have been missed. Only the nearest neighbours are listed, so longer bonds may be left out. The host's Co may turn high-spin beside a defect, which wasn't sought, so lower states may have been missed.", "HSE06 may make the gap of a non-magnetic compound of Co far too wide, as it does pyrite's by over 1 eV, so levels may lie nearer one edge or both than is given.", "The remaining notes are on the crystal's structure and ground state.", "A real form can lie above another if it is made at high pressure or temperature. DFT can also misrank two forms, as r²SCAN puts rutile above anatase, and hcp Co above bcc."], "caution": "Some of these results are doubtful; see the notes after them.", "structure": {"cell": {"a": 5.413, "b": 7.358, "c": 5.131}, "sites": [["Y", "4c", 0.0697, 0.25, 0.4816], ["Co", "4a", 0, 0, 0], ["O", "4c", 0.4739, 0.25, 0.5968], ["O", "8d", 0.2, 0.5488, 0.6945]], "relaxed_in": "r²SCAN", "starting_structure": "a calculated one from the Materials Project"}, "values": {"host_band_gap_eV": 3.17, "stable_charges": [1, 0], "transition_levels": [{"charges": "+1/0", "above_valence_band_eV": 2.41, "below_conduction_band_eV": 0.76}]}, "ground_state": {"method": "r²SCAN", "program": "our DFT code", "energy_above_hull_meV_per_atom": 14, "magnetic_order": "none"}, "notes_on_the_results": {"notes": ["VASP then ran HSE06 on two of the defect's structures and on the perfect cell, with the atoms held. Those are the states that were stable in r²SCAN or might become so, and the hybrid hasn't tested any other charge. The valence-band top is the perfect cell's highest level, moved by r²SCAN's step from its k-point to the true top, and the gap of 3.2 eV is HSE06's by our DFT code.", "As the Fermi level rises through the gap, the defect's charge goes from +1 to 0. (+1/0) lies 2.41 eV above the valence-band top and 0.76 eV below the conduction-band bottom. No negative state was found to be stable in the gap.", "Counting from the valence-band top, the study from r²SCAN's energies, in the same gap, has (+1/0) at 2.34 eV. Not all of that study's levels are settled.", "At a charge of +1, it has 1 O at 0.98 Å. At a charge of 0, with one unpaired electron and 69% of the atoms' spin on one Co, it has 1 O at 0.98 Å.", "At a charge of 0, HSE06 leaves a force of 1.3 eV/Å, net of any in the perfect cell, on an atom, so that state might gain up to some tenths of an eV by relaxing.", "The remaining notes are on the crystal's structure and ground state.", "The crystal lies 14 meV per atom above another structure of this formula, one from our own calculations in space group P2_1/m.", "At its size, the gap in r²SCAN is typically 20 to 40% too narrow, by our tests, and can be under half the real one."], "on_the_method": {"known_error": "This sort of defect wasn't checked systematically, but donors' levels deeper than 0.1 eV were 0.3 eV from measured ones on average, and anion vacancies' 0.5 eV."}}, "run_times": {"this_property": ["Our DFT code, r²SCAN single point, 2 runs (20 atoms): 9 s (54 k-points) and 15 s (200 k-points) on 4 vCPUs (AMD EPYC).", "Our DFT code, HSE06 single point with band energies (20 atoms, 90 k-points, bands at 4 k-points): 3.4 min on 16 vCPUs (AMD EPYC).", "Our DFT code, r²SCAN single point with band energies (20 atoms, 96 k-points, bands at 4 k-points): 21 s on 4 vCPUs (AMD EPYC).", "Our DFT code, r²SCAN DFPT Γ-point phonons, permittivity and Born charges with their ground state (20 atoms, 120 k-points, further k-points of its own for the field's response): 3.2 min on 16 vCPUs (AMD EPYC).", "pydefect, finite-size charge corrections, 14 runs: 2 to 4 s each on 4 vCPUs, summing to 38 s.", "Its runs, timed or not, include those on the perfect crystal, and the semilocal search for the defect's structures."]}}